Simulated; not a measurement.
{"formula": "Ca6Ag2Ga", "space_group": "Fmmm", "property": "orbital make-up of the electronic states", "method": {"name": "r²SCAN, with Löwdin's projections of the states", "program": "our DFT code", "known_error": "In our tests on 61 crystals, our DFT code and VASP agreed within 0.05 eV on a centre and 1 point on a share nine times in ten, but another choice of orbitals often changes a share by 10 to 60% of itself, and typically moves a centre by 0.1 eV, or by 0.3 for an early metal's d and 0.7 for a metal's p."}, "notes": ["Our DFT code projects the states on free atoms' orbitals, made orthogonal by Löwdin's method, and our own script averages over energy, so counts and shares are approximate.", "A shell's centre is the mean energy of the middle 80% of its filled states, over all its element's atoms, and its marks are the means around their 10% and 90% points. Its count includes its share of the bonds, so a formally empty shell has one too.", "Energies are from the Fermi level, and states are counted down to −12 eV, or −17 for Ga 4s and Ga 4p. A shell may have gaps between its marks, so its centre is a mean and needn't be a level. Weight in a distant band can pull a mark far out, and the centre too.", "Densities of states are of both spins, and are converged to about 5%, except beside narrow peaks and in dips. Those at the Fermi level are averaged over about 0.1 eV, so beside a steep edge they take in its tail.", "The rest of the states lies in shells that aren't named, such as most elements' outer s, or in no orbital, as between the atoms. Most metals' empty p shells aren't projected on, so their neighbours' counts and shares take in part of that weight.", "The empty d shell of Ca is projected on for the shares, and not for the counts.", "The d shell of Ca is wide enough to take in part of the neighbours' states, so its weight at the Fermi level can be too high."], "values": {"filled_shells": {"Ag 4d": {"electrons_per_atom": 9.9, "centre_eV": -4.97, "lower_mark_eV": -5.1, "upper_mark_eV": -4.8}, "Ga 4s": {"electrons_per_atom": 1.7, "centre_eV": -5.74, "lower_mark_eV": -6.5, "upper_mark_eV": -2.6}, "Ga 4p": {"electrons_per_atom": 3.6, "centre_eV": -1.17, "lower_mark_eV": -3.1, "upper_mark_eV": -0.3}}, "states_at_the_fermi_level_per_eV_per_atom": 0.56, "mean_states_per_eV_per_atom_in_ranges_from_the_fermi_level": {"−1.5 to 0 eV": 0.59, "−0.3 to 0 eV": 0.64, "0 to 0.3 eV": 0.7, "0 to 1.5 eV": 0.79}, "shares_at_the_fermi_level_percent": {"Ca 3d": 56, "Ga 4p": 11, "Ag 4d": 1, "Ga 4s": 1, "the rest": 31}, "states_at_the_fermi_level_per_eV_per_atom_of_its_element": {"Ca 3d": 0.47, "Ag 4d": 0.028, "Ga 4s": 0.026, "Ga 4p": 0.57}}, "structure": {"cell": {"a": 5.259, "b": 13.308, "c": 15.756}, "sites": [["Ca", "8h", 0, 0.3668, 0], ["Ca", "16m", 0, 0.1335, 0.1658], ["Ag", "8i", 0, 0, 0.3351], ["Ga", "4a", 0, 0, 0]], "relaxed_in": "r²SCAN", "starting_structure": "a calculated one from the Alexandria database"}, "ground_state": {"method": "r²SCAN", "program": "our DFT code", "energy_above_hull_meV_per_atom": 38, "magnetic_order": "none"}, "notes_on_the_results": {"notes": ["Within 1.5 eV of the Fermi level the density of states, per eV and atom and averaged over about 0.1 eV, is highest (1.38) at +1.35 eV. Within 1.5 eV of the Fermi level it is lowest (0.43) at −1.35 eV."]}, "run_times": {"this_property": ["Our DFT code, r²SCAN single point with density of states, 2 runs (9 atoms, 8×8×8 k-mesh, 14×14×14 k-mesh for the density of states): 50 to 57 s each on 16 vCPUs (AMD EPYC).", "Of these, the runs added for the analysis of the shells (methods run: r²SCAN) used 13 vCPU-minutes.", "Of these, the runs added for the analysis of the Fermi level (methods run: r²SCAN) used 15 vCPU-minutes.", "A calculation may also rest on runs that weren't added for it."]}}